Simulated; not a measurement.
{"formula": "CoPO4", "space_group": "P2_1/c", "property": "magnetic ground state among collinear orders", "method": {"name": "r²SCAN+U (U = 2.3 eV on Co)", "program": "dft", "known_error": "On oxides and halides with a U in our tests, it told rightly whether a magnet has a net moment or is an antiferromagnet in 158 of 184, missed measured ordered moments by 0.3 μB on average, and gave an order to 10 of 11 that really have none. Its competing phases and elements may have used any of our builds. Put on one zero, their energies agreed within 0.13 meV per atom in nine of ten, but about one magnetic run in fifty ended in another state."}, "notes": ["The moments are spins alone, and a site's is that within a sphere whose radius is about 0.4 of its atom's shortest bond.", "A label such as O1 counts that element's sites, in the structure's order.", "In our tests on oxides, the gap in r²SCAN with a U missed measured ones by 0.5 eV on average, and was about as often too wide as too narrow."], "caution": "Some of these results are doubtful; see the notes after them.", "structure": {"cell": {"a": 5.179, "b": 8.903, "c": 8.058, "beta": 116.86}, "sites": [["Co", "4e", 0.2178, 0.2047, 0.5179], ["P", "4e", 0.1519, 0.579, 0.7899], ["O", "4e", 0.0949, 0.6386, 0.9486], ["O", "4e", 0.2042, 0.0916, 0.3133], ["O", "4e", 0.1008, 0.1103, 0.9019], ["O", "4e", 0.425, 0.6581, 0.8002]], "relaxed_in": "r²SCAN+U (U = 2.3 eV on Co)", "starting_structure": "a calculated one from the Materials Project"}, "values": {"magnetic_order": "antiferromagnetic", "kind_of_order_is_decided_in_this_method": true, "net_moment_μB_per_formula_unit": 0.0, "site_moments_μB": {"Co": [2.89, -2.89], "O1": [0.11, -0.11], "O2": [0.11, -0.11], "O3": [0.13, -0.13], "O4": [0.15, -0.15]}, "list_of_orders": [{"order": "the ground state's order (spins opposed in all of the Co–Co pairs at 4.10 Å, none at 4.24 Å and all at 4.76 Å)", "energy_meV_per_magnetic_atom": -26}, {"order": "spins opposed in half of the Co–Co pairs at 4.10 Å, none at 4.24 Å and all at 4.76 Å", "energy_meV_per_magnetic_atom": -24}, {"order": "spins opposed in none of the Co–Co pairs at 4.10 Å, all at 4.24 Å and none at 4.76 Å", "energy_meV_per_magnetic_atom": -24}, {"order": "spins opposed in none of the Co–Co pairs at 4.10 Å, all at 4.24 Å and all at 4.76 Å", "energy_meV_per_magnetic_atom": -23}, {"order": "parallel spins", "energy_meV_per_magnetic_atom": 0}]}, "ground_state": {"method": "r²SCAN+U", "program": "dft", "energy_above_hull_meV_per_atom": 72}, "notes_on_the_results": {"notes": ["By their coarse meshes of k-points, the list's energies can be several meV off.", "The crystal's relaxation moved far from the starting structure.", "Started from a learned potential's guess instead, DFT relaxes the crystal into another form, with space group P2_1/c and 16.09 Å³ per atom, which is 4 meV per atom lower. That form is antiferromagnetic, with moments of up to 2.89 μB within atomic spheres.", "Another structure of this formula, one from the Materials Project in space group Cmcm, lies 57 meV per atom below the crystal.", "Another structure of this formula, one from the Materials Project in space group Pnma, lies 50 meV per atom below the crystal.", "Spins are opposed in all of the Co–Co pairs at 4.11 Å and in none at 4.23 Å. The spins form (1 0 −2) layers 1.4 to 2.4 Å apart, two up and two down.", "This is the lowest state found from 19 collinear starts. The list's distances and energies, per Co, are from rougher runs with fewer k-points, on the structure relaxed from parallel spins. With the two compared states relaxed and with the full k-points, this state lies 27 meV per Co below parallel spins. The list leaves out further states, from −22 up.", "The electrons with a U may settle in several states, and this is the lowest that a search found in this cell."]}}